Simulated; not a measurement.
{"formula": "MnZn15", "space_group": "P-6m2", "property": "orbital make-up of the electronic states", "method": {"name": "r²SCAN, with Löwdin's projections of the states", "program": "our DFT code", "known_error": "In our tests on 61 crystals, our DFT code and VASP agreed within 0.05 eV on a centre and 1 point on a share nine times in ten, but another choice of orbitals often changes a share by 10 to 60% of itself, and typically moves a centre by 0.1 eV, or by 0.3 for an early metal's d and 0.7 for a metal's p."}, "notes": ["Our DFT code projects the states on free atoms' orbitals, made orthogonal by Löwdin's method, and our own script averages over energy, so counts and shares are approximate.", "A shell's centre is the mean energy of the middle 80% of its filled states, over all its element's atoms, and its marks are the means around their 10% and 90% points. Its count includes its share of the bonds, so a formally empty shell has one too.", "In our tests against measurement (in arXiv:1505.05245 and arXiv:2007.11150), r²SCAN put the d states of Zn and Cd 1.6 to 3.2 eV too high.", "Energies are from the Fermi level, and states are counted down to −12 eV, or −17 for Zn 3d. A shell may have gaps between its marks, so its centre is a mean and needn't be a level. Weight in a distant band can pull a mark far out, and the centre too.", "Densities of states are of both spins, and are converged to about 5%, except beside narrow peaks and in dips. Those at the Fermi level are averaged over about 0.1 eV, so beside a steep edge they take in its tail.", "The remaining notes are on the crystal's structure and ground state.", "r²SCAN can give a metal moments that are too large, or that the real one lacks, and can choose the wrong order."], "caution": "Some of these results are doubtful; see the notes after them.", "structure": {"cell": {"a": 5.502, "c": 8.575}, "sites": [["Mn", "1a", 0, 0, 0], ["Zn", "1b", 0, 0, 0.5], ["Zn", "2h", "1/3", "2/3", 0.2492], ["Zn", "3j", 0.5015, 0.4985, 0], ["Zn", "3k", 0.5, 0.5, 0.5], ["Zn", "6n", 0.8347, 0.1653, 0.2497]], "relaxed_in": "r²SCAN", "starting_structure": "a calculated one from the Alexandria database"}, "values": {"filled_shells": {"Mn 3d": {"electrons_per_atom": 5.9, "centre_eV": -2.95, "lower_mark_eV": -4.6, "upper_mark_eV": -0.9}, "Zn 3d": {"electrons_per_atom": 10.0, "centre_eV": -8.12, "lower_mark_eV": -8.8, "upper_mark_eV": -7.5}}, "states_at_the_fermi_level_per_eV_per_atom": 0.21, "mean_states_per_eV_per_atom_in_ranges_from_the_fermi_level": {"−1.5 to 0 eV": 0.24, "−0.3 to 0 eV": 0.21, "0 to 0.3 eV": 0.27, "0 to 1.5 eV": 0.32}, "shares_at_the_fermi_level_percent": {"Mn 3d": 18, "Zn 3d": 3, "the rest": 79}, "states_at_the_fermi_level_per_eV_per_atom_of_its_element": {"Mn 3d": 0.63, "Zn 3d": 0.006}}, "ground_state": {"method": "r²SCAN", "program": "our DFT code", "energy_above_hull_meV_per_atom": 7, "magnetic_order": "ferromagnetic"}, "notes_on_the_results": {"notes": ["Within 1.5 eV of the Fermi level the density of states, per eV and atom and averaged over about 0.1 eV, is highest (0.40) at +1.10 eV. Within 1.5 eV of the Fermi level it is lowest (0.20) at −0.05 eV.", "The rest of the states lies in shells that aren't named, such as most elements' outer s, or in no orbital, as between the atoms. At the Fermi level it is so large that the named shells are a poor description. Most metals' empty p shells aren't projected on, so their neighbours' counts and shares take in part of that weight."]}, "run_times": {"this_property": ["Our DFT code, r²SCAN single point with density of states (16 atoms, 256 k-points, 1,568-point k-mesh for the density of states, spin-polarised): 85 s on 16 vCPUs (AMD EPYC)."]}}